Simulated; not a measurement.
{"formula": "Tl4Sb2S5", "space_group": "Cm", "property": "effective masses", "method": {"name": "r²SCAN+rVV10 without spin–orbit coupling or phonons, as the bare bands' conductivity masses, averaged over each edge's carriers at 300 K", "program": "The DFT code and BoltzTraP2 26.3.1", "known_error": "In our tests against HSE06 with spin–orbit coupling, r²SCAN's mean masses were 8% off for the electrons of 12 semiconductors and 13% off for the holes of nine, which were mostly too light."}, "notes": ["A carrier's mass is the harmonic mean over directions.", "The distance to the next band is the least at one k-point, among the states within 0.1 eV of the edge.", "Spin–orbit coupling on its heavy atoms can change the masses markedly.", "Coordinates of k are in the reciprocal axes of the conventional cell.", "The remaining notes are on the crystal's structure and ground state.", "Without spin–orbit coupling, a narrow gap in r²SCAN+rVV10 of a compound of Sb, Te, Hg or Tl can be too wide as well as too narrow."], "structure": {"cell": {"a": 9.893, "b": 7.46, "c": 8.921, "beta": 109.28}, "sites": [["Tl", "2a", 0, 0, 0], ["Tl", "2a", 0.0071, 0, 0.5658], ["Tl", "2a", 0.2616, 0, 0.387], ["Tl", "2a", 0.5873, 0, 0.6754], ["Sb", "2a", 0.3466, 0, 0.9195], ["Sb", "2a", 0.6254, 0, 0.3034], ["S", "2a", 0.6152, 0, 0.0216], ["S", "4b", 0.3256, 0.2436, 0.732], ["S", "4b", 0.4602, 0.2464, 0.2764]], "relaxed_in": "r²SCAN+rVV10", "starting_structure": "a calculated one from the Alexandria database"}, "values": {"electron_mass_mₑ": 0.58, "electron_masses_by_direction_mₑ": {"at 2° from [10−1]": 0.31, "at 4° from [101]": 0.75, "along b": 1.5}, "electron_density_of_states_mass_mₑ": 0.72, "effective_density_of_conduction_states_at_300_K_per_cm3": 1.5e+19, "conduction_bottom_at": "Γ", "distance_to_the_next_conduction_band_eV": 0.59, "hole_mass_mₑ": 0.8, "hole_masses_by_direction_mₑ": {"at 2° from c": 0.62, "along b": 0.91, "at 2° from the normal to the bc plane": 0.94}, "hole_density_of_states_mass_mₑ": 1.2, "effective_density_of_valence_states_at_300_K_per_cm3": 3.4e+19, "valence_top_at": "near k = (0.82, 0, −0.29)", "distance_to_the_next_valence_band_eV": 0.21}, "ground_state": {"method": "r²SCAN+rVV10", "program": "dft", "energy_above_hull_meV_per_atom": 43, "magnetic_order": "none"}, "run_times": {"this_property": ["r²SCAN+rVV10 single point with band energies, 6 runs (11 atoms, 36 k-points): from 11 s (bands at 55 k-points) to 31 s (bands at 289 k-points) on 16 vCPUs (Intel Xeon), summing to 2.3 min.", "r²SCAN+rVV10 single point with band energies (11 atoms, 36 k-points, bands at 1 k-point): 13 s on 4 vCPUs (Intel Xeon).", "BoltzTraP2, band interpolation and Boltzmann transport (11 atoms, 4 bands, 697 irreducible k-points): 26 s on 4 vCPUs (Intel Xeon).", "Together these used 40 vCPU-minutes."]}}